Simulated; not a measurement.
{"formula": "Sr2AgAu", "space_group": "P2_1/m", "property": "electric field gradients and quadrupole couplings", "method": {"name": "r²SCAN", "program": "dft", "known_error": "These runs use's own PAW data, which differ from the ground state's."}, "notes": ["The gradients are for atoms at rest. Vzz is the tensor's principal value of largest size. A coupling is the size of eQVzz/h, for the isotope's tabulated quadrupole moment Q (Stone, IAEA, INDC(NDS)-0833, 2021). A site's number counts its element's sites in the structure's order.", "Spin–orbit coupling is left out, which can move the gradients at and beside Au. In our tests it moved some heavy elements' by next to nothing, and Bi's in Bi₂Se₃ by over half."], "caution": "Some of these results are doubtful; see the notes after them.", "values": {"sites": {"Sr1": {"Vzz_1e21_V_per_m2": 1.18, "asymmetry": 0.84, "isotope": "87Sr", "quadrupole_coupling_size_MHz": 8.69, "highest_NQR_line_MHz": 1.36}, "Sr2": {"Vzz_1e21_V_per_m2": 1.57, "asymmetry": 0.7, "isotope": "87Sr", "quadrupole_coupling_size_MHz": 11.5, "highest_NQR_line_MHz": 1.85}, "Ag": {"Vzz_1e21_V_per_m2": 5.5, "asymmetry": 0.76}, "Au": {"Vzz_1e21_V_per_m2": 12.7, "asymmetry": 0.49, "Vzz_axis": "along c", "isotope": "197Au", "quadrupole_coupling_size_MHz": 168, "highest_NQR_line_MHz": 87.4}}}, "structure": {"cell": {"a": 6.271, "b": 4.728, "c": 8.759, "beta": 110.5}, "sites": [["Sr", "2e", 0.2182, 0.25, 0.4331], ["Sr", "2e", 0.2254, 0.25, 0.9277], ["Ag", "2e", 0.647, 0.25, 0.7858], ["Au", "2e", 0.6433, 0.25, 0.2867]], "relaxed_in": "r²SCAN", "starting_structure": "a calculated one from the Alexandria database"}, "ground_state": {"method": "r²SCAN", "program": "dft", "energy_above_hull_meV_per_atom": 0, "magnetic_order": "none"}, "notes_on_the_results": {"notes": ["By Löwdin's projections in the DFT code, Au's d orbitals hold 9.71 electrons, and dxy + dx²−y² − (dxz + dyz)/2 − dz² is 0.00, with z along the axis of Vzz. These counts move charge from anions to cations, so they compare only between sites with like neighbours, and to about 0.03 electron. A positive imbalance makes Vzz more positive, but uneven p orbitals, which aren't counted, often outweigh it.", "The gradient at Au is less sure than the known error says. Those of linear gold(I) were 11 to 38% too small, and those of square-planar gold(III) up to 1.9 mm/s off, most of all where the measured one is near zero.", "At Sr1, Sr2 and Ag, a coarser mesh of k-points may change the gradient by up to a quarter, or by 0.04 × 10²¹ V/m² where it is small.", "Where the asymmetry is near 1, Vzz's sign and axis say little."]}, "run_times": {"this_property": ["r²SCAN single point with electric field gradients (8 atoms, 1,650 k-points): 40 s on 16 vCPUs (Intel Xeon).", "r²SCAN single point with electric field gradients on a coarser k-mesh as a check (8 atoms, 756 k-points): 2.3 min on 4 vCPUs (Intel Xeon).", "r²SCAN single point (8 atoms, 378 k-points): 10 s on 16 vCPUs (AMD EPYC).", "Together these used 23 vCPU-minutes."]}}